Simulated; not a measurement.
{"formula": "Ca3Fe2Ga2O10", "space_group": "Pc", "property": "relaxed structure and formation energy", "method": {"name": "r²SCAN+U (U = 2.5 eV on Fe)", "program": "dft", "known_error": "On oxides and halides with a U in our tests, it missed measured formation enthalpies by 0.03 eV per atom and volumes by 1% on average. Its competing phases and elements may have used any of our builds. Put on one zero, their energies agreed within 0.13 meV per atom in nine of ten, but about one magnetic run in fifty ended in another state."}, "notes": ["A learned potential took the relaxation's first steps, and DFT finished it. No distortion of lower symmetry was looked for, except any that an order of spins or orbitals brings, so the crystal may be unstable against one.", "The hull is built from a list of measured and predicted phases of these elements, in the same method. Most of those were relaxed by a learned potential and then loosely by DFT, which in a few left the potential's cell as it was.", "The energies of the metals with a U, and of O₂, F₂ and Cl₂, each have a shift that is fitted to measured formation enthalpies.", "A label such as Ca1 counts that element's sites, in the structure's order.", "The formation energy is relative to fcc Ca, Fe's fitted energy, α-Ga and O₂'s fitted energy.", "In our tests on oxides, the gap in r²SCAN with a U missed measured ones by 0.5 eV on average, and was about as often too wide as too narrow.", "r²SCAN+U can choose the wrong magnetic order, or give one to a crystal that really has none."], "caution": "Some of these results are doubtful; see the notes after them.", "structure": {"cell": {"a": 5.747, "b": 5.427, "c": 14.552, "beta": 111.45}, "sites": [["Ca", "2a", 0, 0.2285, 0], ["Ca", "2a", 0.1303, 0.2719, 0.2271], ["Ca", "2a", 0.6842, 0.2298, 0.7022], ["Fe", "2a", 0.0797, 0.2539, 0.609], ["Fe", "2a", 0.5653, 0.264, 0.1068], ["Ga", "2a", 0.3992, 0.183, 0.8637], ["Ga", "2a", 0.7172, 0.3112, 0.3668], ["O", "2a", 0.1237, 0.268, 0.753], ["O", "2a", 0.303, 0.0007, 0.6348], ["O", "2a", 0.3486, 0.4882, 0.1351], ["O", "2a", 0.36, 0.2814, 0.9761], ["O", "2a", 0.4378, 0.1503, 0.3625], ["O", "2a", 0.6816, 0.3442, 0.8581], ["O", "2a", 0.7592, 0.2319, 0.249], ["O", "2a", 0.7845, 0.0373, 0.0938], ["O", "2a", 0.8358, 0.4868, 0.5951], ["O", "2a", 0.9925, 0.2149, 0.4726]], "relaxed_in": "r²SCAN+U (U = 2.5 eV on Fe)", "before_relaxation": {"source": "a calculated one from the Materials Project", "space_group": "Pc", "cell": {"a": 5.814, "b": 5.5, "c": 14.945, "beta": 111.34}, "sites": [["Ca", "2a", 0, 0.2287, 0], ["Ca", "2a", 0.1319, 0.2698, 0.2254], ["Ca", "2a", 0.6848, 0.2337, 0.7037], ["Fe", "2a", 0.0753, 0.2531, 0.6085], ["Fe", "2a", 0.5661, 0.2605, 0.1058], ["Ga", "2a", 0.3991, 0.1872, 0.8627], ["Ga", "2a", 0.7174, 0.3075, 0.3651], ["O", "2a", 0.1264, 0.2785, 0.7533], ["O", "2a", 0.3087, 0.0001, 0.6347], ["O", "2a", 0.3428, 0.4872, 0.1327], ["O", "2a", 0.358, 0.2704, 0.9747], ["O", "2a", 0.4356, 0.1465, 0.3583], ["O", "2a", 0.6858, 0.3461, 0.8583], ["O", "2a", 0.7636, 0.2297, 0.2493], ["O", "2a", 0.7985, 0.027, 0.0969], ["O", "2a", 0.8297, 0.4944, 0.5959], ["O", "2a", 0.988, 0.2144, 0.472]]}}, "values": {"formation_energy_eV_per_atom": -2.264, "energy_above_hull_meV_per_atom": 95, "band_gap_eV": 0.62, "gap_is_direct": false, "least_direct_gap_eV": 0.68, "density_g_per_cm3": 4.18, "volume_Å3_per_atom": 12.42, "magnetic_order": "ferromagnetic", "kind_of_order_is_decided_in_this_method": true, "net_moment_μB_per_formula_unit": 8.0, "dimensions_of_bonding": 3, "is_polar": true, "nearest_neighbours_Å": {"Ga–O": 1.81, "Fe–O": 1.82, "Ca–O": 2.21}, "neighbours": {"Ca1 and Ca3": "7 O at 2.24 to 2.64 Å [1 more O at 2.99 to 3.04 Å]", "Ca2": "8 O (7 at 2.21 to 2.55 and 1 at 2.96 Å) [1 more O at 3.52 Å]", "Fe1": "6 O (5 at 1.82 to 2.02 and 1 at 2.27 Å) [FeO₆ octahedron, uneven bonds, angles 84 to 100°]", "Fe2": "6 O at 1.82 to 2.22 Å [FeO₆ octahedron, uneven bonds, angles 80 to 100°]", "Ga1 and Ga2": "4 O at 1.81 to 1.88 Å [GaO₄ tetrahedron, angles 102 to 114°]", "O1": "1 Ga at 1.86 Å, 1 Fe at 2.02 Å (Ga–O–Fe 129°) and 3 Ca (1 at 2.37, 1 at 2.53 and 1 at 2.96 Å)", "O2, O8 and O9": "2 Fe (1 at 1.82 to 1.84 and 1 at 2.11 to 2.27 Å) and 3 Ca at 2.36 to 2.55 Å", "O3": "2 Fe at 1.89 and 2.01 Å (158° apart) and 3 Ca (1 at 2.37, 1 at 2.44 and 1 at 2.64 Å)", "O4 and O10": "1 Ga at 1.81 to 1.83 Å, 1 Fe at 1.84 to 1.87 Å (Ga–O–Fe 132°) and 1 Ca at 2.24 to 2.44 Å", "O5": "2 Ga at 1.81 and 1.82 Å (126° apart) and 1 Ca at 2.21 Å", "O6": "2 Ga at 1.87 and 1.88 Å (122° apart) and 2 Ca at 2.29 and 2.36 Å", "O7": "1 Ga at 1.87 Å, 1 Fe at 1.97 Å (Ga–O–Fe 137°) and 2 Ca at 2.28 and 2.59 Å"}, "shortest_distances_of_other_pairs_Å": {"Ca–Fe": 2.98, "Ca–Ca": 3.12, "Ca–Ga": 3.19, "Ga–Ga": 3.24, "Fe–Ga": 3.34, "Fe–Fe": 3.83}, "lowest_mixture_of_other_formulas": [{"formula": "CaFeO3", "space_group": "Pnma", "share_of_atoms": 0.588, "formation_energy_eV_per_atom": -2.231, "structure_is_from": "the Materials Project"}, {"formula": "CaGa2O4", "space_group": "Pna2_1", "share_of_atoms": 0.412, "formation_energy_eV_per_atom": -2.543, "structure_is_from": "the Materials Project"}], "energy_above_that_mixture_meV_per_atom": 95}, "notes_on_the_results": {"notes": ["Through its 7 O, Ca1 shares faces with 1 Ca and 2 Fe, edges with 2 Fe, and corners with 5 Ca and 4 Ga. Through its 8 O, Ca2 shares faces with 2 Ca and 3 Fe, edges with 1 Ca, 1 Fe and 1 Ga, and corners with 4 Ca and 3 Ga. Through its 7 O, Ca3 shares faces with 1 Ca and 2 Fe, edges with 1 Ca and 2 Fe, and corners with 7 Ca and 4 Ga. Through its 6 O, Fe1 shares faces with 4 Ca, edges with 2 Ca, and corners with 4 Fe (Fe–O–Fe 157 to 169°) and 2 Ga. Through its 6 O, Fe2 shares faces with 3 Ca, edges with 3 Ca, and corners with 4 Fe (Fe–O–Fe 157 to 169°) and 2 Ga. Through its 4 O, Ga1 shares an edge with 1 Ca, and corners with 5 Ca, 2 Fe and 2 Ga (Ga–O–Ga 122 to 126°). Through its 4 O, Ga2 shares corners with 6 Ca, 2 Fe and 2 Ga (Ga–O–Ga 122 to 126°).", "No other structure of this formula was found to lie lower.", "The gap depends on the magnetic order: on the k-points of the final runs in r²SCAN+U, an order with opposed spins at +1.6 meV per Fe has a gap about 0.5 eV wider than the given order's.", "Occupations of the d shells' natural orbitals, out of 1 for each spin, with U = 2.5 eV on Fe: Fe1, majority 1.00 × 2, 0.99, 0.96, 0.74 and minority 0.36, 0.25, 0.20, 0.18, 0.15; Fe2, majority 1.00 × 2, 0.99, 0.97, 0.74 and minority 0.36, 0.24, 0.19, 0.18, 0.16.", "The electrons with a U may settle in several states, and this is the lowest that a search found in this cell.", "The band gap is indirect, from a point near k = (0.41, 0.07, −0.37) to a point near k = (0, 0.32, 0). Both edges of the gap belong to the majority spin. The least direct gap within one spin lies at a point near k = (0, 0.32, 0). Here k is in the reciprocal axes of the conventional cell."]}, "run_times": {"relaxation_and_ground_state": ["The learned potential PET-OMat, first guess at the structure, which DFT may not use (34 atoms): 11 s on 4 vCPUs (Intel Xeon).", "r²SCAN+U single point, 40 runs (spin-polarised): from 16 s (34 atoms, 24 k-points) to 2.5 min (68 atoms, 24 k-points, light settings) on 16 vCPUs, summing to 29 min.", "r²SCAN+U single point, 3 runs (34 atoms, light settings): from 29 s (12 k-points, spin-polarised) to 49 s (32 k-points) on 4 vCPUs, summing to 1.9 min.", "r²SCAN+U search for the lowest filling of the orbitals, 2 runs (34 atoms, 9 k-points, spin-polarised, light settings): 52 to 88 s each on 4 vCPUs (Intel Xeon).", "r²SCAN+U relaxation, 8 runs (spin-polarised): from 59 s (34 atoms, 50 k-points, 4 steps) to 10 min (136 atoms, 16 k-points, 6 steps) on 16 vCPUs, summing to 27 min.", "r²SCAN+U single point with band energies, 3 runs (34 atoms, 96 k-points, spin-polarised): from 1.9 min (bands at 72 k-points) to 2.6 min (bands at 122 k-points) on 16 vCPUs, summing to 6.7 min.", "Together these used 17 vCPU-hours."]}}